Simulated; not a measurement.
{"material": "amorphous Hf₅₃Zr₃₄Ti₁₃ oxide", "family": "amorphous high-κ oxides", "design": {"base": "Hf", "second": "Ti", "second_percent": 13, "third": "Zr", "third_percent": 34, "fourth": null, "fourth_percent": 0, "nitrogen": 0}, "nominal_atomic_percent": {"Hf": 17.67, "O": 66.67, "Ti": 4.33, "Zr": 11.33}, "method": "The learned potential PET-MAD-S 1.6 cooled 6 melts of about 100 atoms (starting temperature 4200 to 4500 K) at 92 to 290 K/ps, with its pressure corrected to DFT's, to 45% of their starting temperature, and then to 300 K in a few ps. r²SCAN+rVV10 then relaxed each glass's atoms and volume at 0 K. Springs kept the hot anions from pairing. So fast a quench leaves more disorder than a real glass has, and the composition may really crystallise or unmix. VASP then calculated the cells in r²SCAN+rVV10 at one k-point, without spin. A cell counts as relaxed if no force is over 0.15 eV/Å. A learned potential proposes how the ions follow a strain or a field, and directions in which it slides are pinned. That can leave one cell's modulus a fifth too high. The moduli are Voigt's averages, an upper bound. Neighbours are counted within 1.32 times the cation's usual distance to its three nearest anions, and their means are over the cations. The mean bond length averages each kind of bond's median. The formation energy is from the elements' crystals and molecules, whose runs had their own cutoff and k-meshes, with no correction. The electrons' responses are plain r²SCAN's. The spectrum is of independent electrons on a finer mesh, with the empty bands raised by HSE06's shift. Tauc's line is fitted where α is 30,000 to 200,000 per cm, and no gap is given where it ends well below the cells' lowest transitions. The index is at 633 nm, from ε∞ in a finite field, with that spectrum's dispersion.", "check_against_measurements": {"summary": "Against measurements on dense films and bulk glasses of oxides and oxynitrides, this method's mean error, and its root-mean-square error in a change, were: density 1% low and 5% (45 cases); Young's modulus 18% low and 21% (29 cases); index 1% high and 3% (34 cases); dielectric constant κ 3% low and 37% (76 cases); Tauc gap 13% low and 23% (31 cases, and 1 with no value). Over amorphous materials of all sorts, they were 1% high and 2% for 50 bond lengths, and 1% high and 13% for 53 coordination numbers. No formation energy or thermal conductivity was compared.", "properties": {"density": {"bar": "met", "least_change_taken_as_resolved": "12%"}, "Young's modulus": {"bar": "missed, with an error in a change of 21% (23% among films), against a bar of 11% and 64% for predicting no change", "least_change_taken_as_resolved": "26%"}, "refractive index": {"bar": "missed, with an error in a change of 4.1% among films, against a bar of 3.5% and 19% for predicting no change", "least_change_taken_as_resolved": "7%"}, "dielectric constant κ": {"bar": "missed, with an error in a change of 37% (45% among films), against a bar of 15% and 90% for predicting no change", "least_change_taken_as_resolved": "57%"}, "Tauc gap": {"bar": "missed, with an error in a change of 23%, against a bar of 9% and 39% for predicting no change", "least_change_taken_as_resolved": "26%"}, "mean bond length": {"bar": "missed, with an error in a change of 2.7% among films, against a bar of 2% and 22% for predicting no change", "least_change_taken_as_resolved": "4%"}, "mean coordination number": {"bar": "missed, with an error in a change of 13% (15% among films), against a bar of 10% and 69% for predicting no change", "least_change_taken_as_resolved": "17%"}}}, "known_limit": "In the comparison with measurements, five of nine films with much La or Zr had a calculated κ of 1.6 to 1.8 times the measured one, though two of LaLuO₃ had a third too little. So a rise in κ that comes from adding either may not be real.", "density_g_per_cm3": {"mean": 7.39, "standard_error": 0.098, "cells": 6}, "youngs_modulus_gpa": {"mean": 131.755, "standard_error": 6.935, "cells": 6}, "refractive_index": {"mean": 2.157, "standard_error": 0.02, "cells": 4}, "static_dielectric_constant": {"mean": 21.036, "standard_error": 1.075, "cells": 4}, "tauc_gap_ev": {"mean": 4.519, "standard_error": 0.059, "cells": 4}, "mean_coordination": {"mean": 6.31, "standard_error": 0.07, "cells": 6}, "mean_bond_length_angstrom": {"mean": 2.095, "standard_error": 0.003, "cells": 6}, "formation_energy_ev_per_atom": {"mean": -3.644, "standard_error": 0.01, "cells": 6}, "reuss_lower_bound_on_youngs_modulus_gpa": 97.418, "neighbours": {"Hf": {"O": {"number": 6.453, "median_distance_angstrom": 2.109}}, "O": {"Hf": {"number": 1.71, "median_distance_angstrom": 2.109}, "Ti": {"number": 0.34, "median_distance_angstrom": 1.909}, "Zr": {"number": 1.105, "median_distance_angstrom": 2.131}}, "Ti": {"O": {"number": 5.231, "median_distance_angstrom": 1.909}}, "Zr": {"O": {"number": 6.5, "median_distance_angstrom": 2.131}}}, "spectrum": {"note": "Near and below the gap it includes the defect states that so fast a quench leaves.", "photon_energy_ev": [3.5, 4.0, 4.5, 5.0, 5.5, 6.0, 6.5, 7.0, 7.5], "epsilon_2": [0.0, 0.0, 0.009, 0.25, 0.856, 1.68, 2.583, 3.743, 4.941]}, "notes_on_the_results": {"remarks": ["1 of the 6 melts showed Bragg peaks at first, and ended amorphous only when cooled again, faster.", "HSE06's highest filled and lowest empty levels at Γ, which may be a defect's, lie 4.80, 4.62, 4.30, 4.46 eV apart in the cells. It puts the six levels on each side of the gap 1.23 eV further apart, on average, than r²SCAN does.", "Tauc's line is fitted to the cells' mean r²SCAN spectrum of independent electrons, raised by that much, where α is 30,000 to 200,000 cm⁻¹. α first reaches 10,000 cm⁻¹ at 4.80 eV and 100,000 cm⁻¹ at 5.55 eV.", "The cells' own indices are 2.110, 2.179, 2.139, 2.197, and those cells' mean density is 7.415 g/cm³."]}, "run_times": ["melt and quench on the learned potential PET-MAD-S 1.6 (with VASP's single points, to correct its pressure), 6 runs (99 to 102 atoms): 3,839 to 7,076 s each on 4 vCPUs (AMD EPYC, Intel Xeon).", "r²SCAN+rVV10 relaxation in VASP, 6 runs (99 to 102 atoms): 350 to 1,188 s each on 16 vCPUs (AMD EPYC, Intel Xeon).", "r²SCAN response to a field in VASP, 4 runs (99 to 102 atoms): 940 to 2,162 s each on 16 vCPUs (AMD EPYC, Intel Xeon).", "r²SCAN+rVV10 force constants in VASP, 4 runs (99 to 102 atoms): 641 to 1,168 s each on 16 vCPUs (AMD EPYC, Intel Xeon).", "r²SCAN+rVV10 elastic constants in VASP, 6 runs (99 to 102 atoms): 1,153 to 1,868 s each on 16 vCPUs (AMD EPYC, Intel Xeon).", "HSE06 levels in VASP, 4 runs (99 to 102 atoms): 186 to 313 s each on 16 vCPUs (AMD EPYC, Intel Xeon).", "r²SCAN optical spectrum in VASP, 4 runs (99 to 102 atoms): 614 to 1,248 s each on 16 vCPUs (AMD EPYC)."]}